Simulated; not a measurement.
{"formula": "BaPd2Si2", "space_group": "Cmcm", "property": "relaxed structure and formation energy", "method": {"name": "r²SCAN", "program": "dft", "known_error": "On alloys and other crystals with few anions or none in our tests, it missed measured formation enthalpies by 0.05 eV per atom and volumes by 1.5% on average. Its competing phases and elements may have used one too. Put on one zero, their energies agreed within 0.13 meV per atom in nine of ten, but about one magnetic run in fifty ended in another state."}, "notes": ["A learned potential took the relaxation's first steps, and DFT finished it. No distortion of lower symmetry was looked for, except any that an order of spins or orbitals brings, so the crystal may be unstable against one.", "The hull is built from a list of measured and predicted phases of these elements, in the same method. Most of those were relaxed by a learned potential and then loosely by DFT, which in a few left the potential's cell as it was.", "In our tests the cohesive energies of 22 transition metals missed by 0.4 eV per atom on average, and a compound carries its elements' errors in proportion.", "The states at the Fermi level are averaged over about 0.1 eV.", "The formation energy is relative to bcc Ba, fcc Pd (ferromagnetic in r²SCAN, unlike the real metal; the moments lower that metal by about 10 meV per Pd atom) and diamond Si."], "structure": {"cell": {"a": 6.993, "b": 5.623, "c": 11.488}, "sites": [["Ba", "4c", 0, 0.2072, 0.25], ["Pd", "8e", 0.2028, 0, 0], ["Si", "8f", 0, 0.3163, 0.5676]], "relaxed_in": "r²SCAN", "before_relaxation": {"source": "a calculated one, made by putting other elements into a structure from the Materials Project or the Crystallography Open Database and relaxing it with the learned potential PET-OMat", "space_group": "Cmcm", "cell": {"a": 7.032, "b": 5.633, "c": 11.628}, "sites": [["Ba", "4c", 0, 0.2029, 0.25], ["Pd", "8e", 0.2045, 0, 0], ["Si", "8f", 0, 0.3154, 0.5698]]}}, "values": {"formation_energy_eV_per_atom": -0.749, "energy_above_hull_meV_per_atom": 22, "cohesive_energy_eV_per_atom": 4.66, "band_gap_eV": 0.0, "states_at_fermi_level_per_eV_per_atom": 0.27, "unenhanced_sommerfeld_coefficient_mJ_per_K2_per_mol_of_atoms": 0.63, "density_g_per_cm3": 5.97, "volume_Å3_per_atom": 22.59, "magnetic_order": "none", "dimensions_of_bonding": 3, "is_polar": false, "nearest_neighbours_Å": {"Pd–Si": 2.4, "Ba–Si": 3.4}, "neighbours": {"Ba": "10 Si at 3.40 to 4.08 Å and 4 Pd at 3.41 Å [4 more Pd at 3.91 Å]", "Pd": "4 Si (2 at 2.40 and 2 at 2.45 Å), 3 Pd (1 at 2.84 and 2 at 2.89 Å) and 2 Ba at 3.41 Å", "Si": "4 Pd (2 at 2.40 and 2 at 2.45 Å), 1 Si at 2.58 Å and 5 Ba at 3.40 to 4.08 Å [3 more Si at 3.88 to 3.90 Å]"}, "lowest_mixture_of_other_formulas": [{"formula": "Ba2Pd5Si4", "space_group": "Cmce", "share_of_atoms": 0.733, "formation_energy_eV_per_atom": -0.761, "structure_is_by_analogy": true}, {"formula": "BaPdSi2", "space_group": "Pmmn", "share_of_atoms": 0.267, "formation_energy_eV_per_atom": -0.633, "structure_is_from": "OQMD"}], "energy_above_that_mixture_meV_per_atom": -23}, "notes_on_the_results": {"notes": ["The crystal lies 22 meV per atom above another structure of this formula, one built by analogy with a form of BaPt₂Si₂, in space group C2/c. That structure has a formation energy of −0.771 eV per atom and 21.6 Å³ per atom, and is listed with 10 atoms in its primitive cell. On its own mesh of k-points, that structure's gap is zero in r²SCAN.", "The relaxed crystal is itself among the listed phases, one built by analogy with a form of BaNi₂Si₂.", "No lower state came from starting with parallel spins.", "Its electrons could fill whole bands, but these overlap the next by at least 1.77 eV."]}, "run_times": {"relaxation_and_ground_state": ["The learned potential PET-MAD, first guess at the structure, which DFT may not use (10 atoms): 10 s on 4 vCPUs (Intel Xeon).", "r²SCAN single point, 5 runs (10 atoms): from 12 s (192 k-points, spin-polarised, light settings) to 29 s (432 k-points) on 4 vCPUs (AMD EPYC), summing to 97 s.", "r²SCAN relaxation (10 atoms, 216 k-points, 5 steps): 10 s on 16 vCPUs (AMD EPYC).", "r²SCAN single point with band energies (10 atoms, 216 k-points, bands at 196 k-points): 13 s on 16 vCPUs (AMD EPYC).", "Together these used 13 vCPU-minutes."]}}